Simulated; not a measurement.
{"formula": "C18H6Br2N2O2", "space_group": "P2_1/c", "property": "orbital make-up of the electronic states", "method": {"name": "r²SCAN+rVV10, with Löwdin's projections of the states", "program": "our DFT code", "known_error": "In our tests on 61 crystals, our DFT code and VASP agreed within 0.05 eV on a centre and 1 point on a share nine times in ten, but another choice of orbitals often changes a share by 10 to 60% of itself, and typically moves a centre by 0.1 eV, or by 0.3 for an early metal's d and 0.7 for a metal's p."}, "notes": ["Our DFT code projects the states on free atoms' orbitals, made orthogonal by Löwdin's method, and our own script averages over energy, so counts and shares are approximate.", "A shell's centre is the mean energy of the middle 80% of its filled states, over all its element's atoms, and its marks are the means around their 10% and 90% points. Its count includes its share of the bonds, so a formally empty shell has one too.", "Energies are from the valence-band top, and states are counted down to −12 eV. A shell may have gaps between its marks, so its centre is a mean and needn't be a level. Weight in a distant band can pull a mark far out, and the centre too.", "The shares of the highest filled and the lowest empty state are means over any states that are degenerate with them. Those within 0.3 eV can differ, since a flatter band nearby can outweigh that state.", "The rest of the states lies in shells that aren't named, such as most elements' outer s, or in no orbital, as between the atoms.", "These states are calculated without spin–orbit coupling, which would split Br 4p."], "caution": "Some of these results are doubtful; see the notes after them.", "structure": {"cell": {"a": 6.859, "b": 7.586, "c": 14.596, "beta": 114.59}, "sites": [["C", "4e", 0.0027, 0.0455, 0.4146], ["C", "4e", 0.0564, 0.1157, 0.3318], ["C", "4e", 0.1722, 0.0879, 0.5078], ["C", "4e", 0.2687, 0.2014, 0.3844], ["C", "4e", 0.3344, 0.6732, 0.4862], ["C", "4e", 0.3386, 0.1821, 0.4892], ["C", "4e", 0.3918, 0.2152, 0.8428], ["C", "4e", 0.4084, 0.654, 0.59], ["C", "4e", 0.4624, 0.7445, 0.9453], ["H", "4e", 0.1786, 0.6228, 0.4365], ["H", "4e", 0.3349, 0.1959, 0.7623], ["H", "4e", 0.4051, 0.7316, 0.8642], ["O", "4e", 0.0492, 0.6002, 0.2583], ["N", "4e", 0.1724, 0.0432, 0.5963], ["Br", "4e", 0.2328, 0.5395, 0.6434]], "relaxed_in": "r²SCAN+rVV10", "starting_structure": "a measured one from the Crystallography Open Database"}, "values": {"filled_shells": {"C 2p": {"electrons_per_atom": 2.6, "centre_eV": -5.35, "lower_mark_eV": -9.9, "upper_mark_eV": -1.3}, "H 1s": {"electrons_per_atom": 0.7, "centre_eV": -6.07, "lower_mark_eV": -10.0, "upper_mark_eV": -3.6}, "O 2p": {"electrons_per_atom": 4.5, "centre_eV": -4.05, "lower_mark_eV": -7.1, "upper_mark_eV": -0.9}, "N 2p": {"electrons_per_atom": 3.5, "centre_eV": -4.38, "lower_mark_eV": -9.7, "upper_mark_eV": -1.1}, "Br 4p": {"electrons_per_atom": 5.0, "centre_eV": -2.53, "lower_mark_eV": -5.7, "upper_mark_eV": -1.1}}, "shares_within_0.3_eV_of_the_valence_band_top_percent": {"C 2p": 78, "Br 4p": 18, "N 2p": 3, "O 2p": 1, "the rest": 1}, "shares_within_0.3_eV_of_the_conduction_band_bottom_percent": {"C 2p": 67, "O 2p": 22, "N 2p": 7, "Br 4p": 1, "the rest": 3}, "shares_of_the_highest_filled_state_percent": {"C 2p": 82, "Br 4p": 15, "N 2p": 3, "the rest": 1}, "shares_of_the_lowest_empty_state_percent": {"C 2p": 68, "O 2p": 22, "N 2p": 8, "the rest": 3}}, "ground_state": {"method": "r²SCAN+rVV10", "program": "our DFT code", "energy_above_hull_meV_per_atom": 332, "magnetic_order": "none"}, "notes_on_the_results": {"notes": ["What a shell has below the lowest energy that is counted, as in the 2s bands of N, O and F, is left out, so its count can be short. That limit may run through a band here, so the marks and centres of H 1s may depend on it.", "The remaining notes are on the crystal's structure and ground state.", "In our tests on crystals of molecules, so narrow a gap in r²SCAN+rVV10 was typically 25 to 40% narrower than HSE06's, which may itself be too narrow."]}, "run_times": {"this_property": ["Our DFT code, r²SCAN+rVV10 single point with density of states (60 atoms, 48 k-points, 320-point k-mesh for the density of states): 1.8 min on 16 vCPUs (AMD EPYC)."]}}